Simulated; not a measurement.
{"formula": "Cu5Ag", "space_group": "Cmmm", "property": "plasma frequency and Fermi velocity", "method": {"name": "r²SCAN", "program": "The DFT code and BoltzTraP2 26.3.1", "known_error": "In our tests on 28 metals, its plasma frequencies missed the measured ones by 13% in the median and were mostly too high, most of all in the magnets Fe and FeSn, at 1.7 and 2.6 times the measured."}, "notes": ["BoltzTraP2 interpolated the bands from 1089 irreducible k-points. The sums over the Fermi surface are at 300 K, without spin–orbit coupling. The plasma frequency is Drude's, unscreened. All electrons are taken to have one mean free path λ, which isn't calculated. Correlations that make electrons heavier are left out."], "values": {"plasma_frequency_eV": 8.6, "rms_fermi_velocity_1e5_m_per_s": 11.2, "resistivity_times_mean_free_path_1e-16_ohm_m2": 7.76, "lowest_plasma_frequency_eV": 8.44, "highest_plasma_frequency_eV": 8.87, "resistivity_times_mean_free_path_along_best_axis_1e-16_ohm_m2": 7.62, "resistivity_times_mean_free_path_along_worst_axis_1e-16_ohm_m2": 7.94}, "structure": {"cell": {"a": 3.687, "b": 10.983, "c": 3.687}, "sites": [["Cu", "2a", 0, 0, 0], ["Cu", "4i", 0, 0.3276, 0], ["Cu", "4j", 0, 0.1725, 0.5], ["Ag", "2c", 0.5, 0, 0.5]], "relaxed_in": "r²SCAN", "starting_structure": "a calculated one from the Open Quantum Materials Database"}, "ground_state": {"method": "r²SCAN", "program": "dft", "energy_above_hull_meV_per_atom": 72, "magnetic_order": "none"}, "notes_on_the_results": {"notes": ["The plasma frequency is 8.87 eV along b, 8.48 along a and 8.44 along c, with a root mean square of 8.60. On their own k-mesh, these sums have 0.28 states per eV and atom at the Fermi level.", "The resistivity times λ is 7.62 × 10⁻¹⁶ Ω m² along b, 7.73 along c and 7.94 along a, with a harmonic mean of 7.76."]}, "run_times": {"this_property": ["r²SCAN single point with band energies, 4 runs (6 atoms, 576 k-points): from 28 s (bands at 430 k-points) to 43 s (bands at 170 k-points) on 4 vCPUs (Intel Xeon), summing to 2.1 min.", "r²SCAN single point with band energies (6 atoms, 576 k-points, bands at 1,089 k-points): 11 s on 16 vCPUs (Intel Xeon).", "BoltzTraP2, band interpolation and Boltzmann transport, 3 runs (6 atoms, 5 bands): from 10 s (170 irreducible k-points) to 14 s (1,089 irreducible k-points) on 4 vCPUs (AMD EPYC), summing to 35 s.", "Together these used 14 vCPU-minutes."]}}